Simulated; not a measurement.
{"formula": "K2P3", "space_group": "Fddd", "property": "spin–orbit splittings at the band edges", "method": {"name": "r²SCAN with spin–orbit coupling", "program": "dft", "known_error": "In our tests on 11 semiconductors with no atom heavier than tellurium, r²SCAN's split-off energies were typically 5% under the measured ones (in Carrier and Wei, arXiv:cond-mat/0403409), while its gaps are usually too narrow, and its spin splittings have had only one test against measurement (Sakano et al., arXiv:1205.3005)."}, "notes": ["The bands, and so the gap, were made self-consistent with spin–orbit coupling, with no atom moved.", "The crystal has an inversion, which with time reversal keeps every level twofold, so no band's spins are split.", "Coordinates of k are in the reciprocal axes of the conventional cell.", "The remaining notes are on the crystal's structure and ground state.", "The gap in r²SCAN+rVV10 is typically 20 to 30% too narrow, by our tests."], "structure": {"origin_choice": 2, "cell": {"a": 8.242, "b": 14.646, "c": 18.573}, "sites": [["K", "16g", 0.125, 0.125, 0.2508], ["K", "16g", 0.125, 0.125, 0.4891], ["P", "16f", 0.125, 0.4782, 0.125], ["P", "32h", 0.1021, 0.3014, 0.8769]], "relaxed_in": "r²SCAN+rVV10", "starting_structure": "a calculated one from the Materials Project"}, "values": {"r²SCAN_gap_without_the_coupling_eV": 1.26, "r²SCAN_gap_with_the_coupling_eV": 1.26, "valence_top_at": "near k = (0, 0, 0.5)", "conduction_bottom_at": "near k = (0, 0, 0.5)", "valence_spin_splitting_meV": 0, "valence_spin_splitting_coefficient_α_eV_Å": 0, "conduction_spin_splitting_meV": 0, "conduction_spin_splitting_coefficient_α_eV_Å": 0}, "ground_state": {"method": "r²SCAN+rVV10", "program": "dft", "energy_above_hull_meV_per_atom": 0, "magnetic_order": "none"}, "notes_on_the_results": {"notes": ["Without the coupling, neither edge is a threefold level that lies clear of the other bands, so no split-off energy is given."]}, "run_times": {"this_property": ["r²SCAN single point (20 atoms, 3×3×3 k-mesh): 12 s on 4 vCPUs (AMD EPYC).", "r²SCAN single point (20 atoms, 96 k-points): 8 s on 16 vCPUs (AMD EPYC).", "r²SCAN single point with band energies (20 atoms, 3×3×3 k-mesh, bands at 52 k-points): 10 s on 16 vCPUs (AMD EPYC).", "r²SCAN single point with band energies (20 atoms, 3×3×3 k-mesh, bands at 10 k-points): 17 s on 4 vCPUs (AMD EPYC).", "r²SCAN+SOC single point with band energies (20 atoms, 3×3×3 k-mesh, with a search for the band edges over many further k-points): 17 s on 16 vCPUs (AMD EPYC).", "Together these used 11 vCPU-minutes."]}}